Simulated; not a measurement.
{"formula": "KBO2", "space_group": "R-3c", "property": "relaxed structure and ground state", "method": {"name": "LAK", "program": "VASP 6.6.1", "in_general": "The crystal is relaxed with density functional theory in VASP, a plane-wave PAW code, using LAK, a meta-GGA functional, with spin. DFT starts from a learned potential's guess (PET-MAD or PET-OMat) where that lies near the starting structure, and from the starting structure too where the guess goes far. A few collinear magnetic orders are tried wherever a moment survives, and the relaxation keeps the starting symmetry unless such an order lowers it. All this is at 0 K, for perfectly ordered crystals, without zero-point energy, spin–orbit coupling, a Hubbard U or long-range dispersion forces. VASP gives the energies, forces and stresses, and our own optimiser moves the atoms and the cell, with the stress corrected for the finite cutoff."}, "structure": {"cell": {"a": 12.72, "c": 7.159}, "sites": [["K", "18e", 0.4372, 0, 0.25], ["B", "18e", 0.1138, 0, 0.25], ["O", "18e", 0.217, 0, 0.25], ["O", "18e", 0.8911, 0, 0.25]], "relaxed_in": "LAK", "starting_structure": "a measured one from the Crystallography Open Database", "before_relaxation": {"space_group": "R-3c", "cell": {"a": 12.76, "c": 7.34}, "sites": [["K", "18e", 0.4387, 0, 0.25], ["B", "18e", 0.1111, 0, 0.25], ["O", "18e", 0.2157, 0, 0.25], ["O", "18e", 0.8916, 0, 0.25]]}}, "values": {"volume_Å3_per_atom": 13.93, "density_g_per_cm3": 2.44, "formation_energy_eV_per_atom": -2.478, "band_gap_eV": 4.64, "least_direct_gap_eV": 4.64, "magnetic_order": "none"}, "measured": ["Measured at an unlisted temperature: a = 12.760 Å and c = 7.340 Å (Schneider and Carpenter, Acta Crystallographica B 26, 1189, 1970; COD 2106433). The relaxed volume is 3.1% smaller. In the measured cell, the relaxed fractional coordinates put every atom within 0.04 Å of its measured place."], "notes_on_the_results": {"notes": ["Relaxed KBO₂: space group R-3c, 24 atoms in the primitive cell, 13.93 Å³ per atom, 2.44 g/cm³", "Neighbours: K has 7 O (2 at 2.75, 2 at 2.77 and 3 at 2.80 Å). B has 3 O (1 at 1.31 and 2 at 1.42 Å). O1 has 1 B at 1.31 Å and 5 K (2 at 2.77 and 3 at 2.80 Å). O2 has 2 B at 1.42 Å (124° apart) and 2 K at 2.75 Å. The shortest K–B distance is 3.10 Å and K–K 3.31 Å.", "Formation energy: −2.478 eV per atom, from bcc K (space group Im-3m), α-rhombohedral B (space group R-3m) and O₂ molecules.", "Magnetism: no moments survive from a start with parallel spins.", "Band gap (LAK): 4.64 eV, direct, at Γ."]}, "run_times": {"this_calculation": ["VASP, LAK single point, 2 runs (24 atoms): 5.9 min (3×3×3 k-mesh, spin-polarised, light settings) and 8.3 min (80 k-points) on 4 vCPUs (AMD EPYC).", "The learned potential PET-OMat, finite-difference Hessian to precondition DFT's relaxation (24 atoms): 9 s on 4 vCPUs (Intel Xeon).", "VASP, LAK relaxation (24 atoms, 3×3×3 k-mesh, 3 steps): 2.5 min on 16 vCPUs (Intel Xeon).", "VASP, LAK single point with band energies (24 atoms, 28 k-points, bands at 47 k-points): 7.2 min on 16 vCPUs (AMD EPYC).", "Together these used 3.5 vCPU-hours."]}}